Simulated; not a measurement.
{"formula": "Zr6CuIn2", "space_group": "P-62m", "property": "optical response and colour of a metal", "method": {"name": "r²SCAN", "program": "dft", "known_error": "In our tests on 21 metals, its reflectance near 633 nm missed the measured one by 4 percentage points in the median, but by 19 to 28 in copper, TiN and AuAl₂, and in an earlier test by 38 in VN."}, "notes": ["The spectrum is that of independent particles, without local fields or spin–orbit coupling. The free electrons' damping isn't calculated, but taken as 0.1 eV. The transitions between bands are smeared by 0.1 eV, and their lifetimes, which would smooth peaks and dips, are left out.", "A reflectance is a flat surface's at normal incidence, and the colour is that of its mirror reflection in daylight. They and ε are means over polarisations. The film is free-standing and has that mean ε, and the sunlight is AM1.5G. The sphere is far smaller than the wavelength, and a value for a range is a mean over photon energy.", "The lowest plasmon is taken as the first energy at which ε₁ rises through zero with an ε₂ under 2, or under 5 if that zero is sharp. The strongest peak of energy loss can lie far higher. Over 8 eV ε₁ often grazes zero, so the plasmon can be many eV wide, and another zero could have counted. Its energy hasn't been tested against measurement."], "structure": {"cell": {"a": 8.087, "c": 3.476}, "sites": [["Zr", "3f", 0.3927, 0, 0], ["Zr", "3g", 0.7478, 0, 0.5], ["Cu", "1a", 0, 0, 0], ["In", "2d", "1/3", "2/3", 0.5]], "relaxed_in": "r²SCAN", "starting_structure": "a calculated one from the Alexandria database"}, "values": {"unscreened_plasma_energy_of_free_electrons_eV": 3.62, "least_unscreened_plasma_energy_over_polarisations_eV": 1.91, "polarisation_of_plasmon_and_onset": "along c", "lowest_plasmon_eV": 15.03, "interband_onset_eV": null, "reflectance_percent": {"450 nm": 47, "550 nm": 50, "633 nm": 56, "650 nm": 58}, "permittivity_at_633_nm": {"ε1": -2.7, "ε2": 18}, "interband_ε2": {"0.5 eV": 45, "0.75 eV": 30, "1 eV": 19, "1.25 eV": 21, "1.5 eV": 25, "2 eV": 17, "3 eV": 13, "5 eV": 7.9}, "plasmonic_quality_−ε1/ε2_at_633_nm": 0.15, "colour_CIELAB": {"L*": 77, "a*": 1, "b*": 4, "C*": 4}, "sunlight_absorbed_by_an_opaque_piece_percent": 45, "daylight_through_a_10_nm_film_percent": 27, "width_of_hyperbolic_range_eV": 0.0, "absorption_of_a_small_sphere_in_water_um2_per_um3": {"400 to 700 nm": 17, "700 to 1350 nm": 5.2}, "mean_interband_ε2_from_800_to_2500_nm": 26}, "ground_state": {"method": "r²SCAN", "program": "dft", "energy_above_hull_meV_per_atom": 62, "magnetic_order": "none"}, "notes_on_the_results": {"notes": ["The free electrons' plasma energy is 3.62 eV (1.9 across c and 5.7 along c). The plasmon is given for light polarised along c, where the crystal conducts best. That polarisation's ε₁ first rises through zero at 3.08 eV, but with an ε₂ of 7.0 that is too damped to count as a plasmon. The lowest zero that is sharp, or has little loss, is the plasmon at 15.03 eV.", "Up to 8 eV, the mean ε₂ of the transitions between bands has local peaks of 25 at 1.6 eV and 7.1 at 7.2 eV. For light polarised along c, the ε₂ of the transitions between bands is already over 1 at 0.3 eV, the lowest energy that is looked at, so no onset is given. A clear window, in which it stays under 1 just above the plasmon, is looked for only where the plasmon lies under 5 eV.", "At 633 nm, by axis, ε is 0.55 + 19i across c and −9.1 + 16i along c. Depending on the polarisation, it reflects 52% across c and 64% along c, a contrast of 12 points.", "The absorption of a small sphere of it in water has no strong, clear peak between 0.5 and 5 eV, but rises to 63 μm² per μm³ by 5 eV. The sphere's plasmon needs ε₁ near −3.5 and a small ε₂.", "From 1.89 eV to 3.07 eV, ε₁ is negative for one polarisation and positive for another, and that is the widest of several such stretches. But to count as hyperbolic it has to be larger in size than ε₂ in both, and no such range is 0.05 eV wide. Within that stretch it comes nearest at 2.32 eV, where ε is 4.0 + 17i across c and −4.8 + 13i along c."]}, "run_times": {"this_property": ["r²SCAN single point with independent-particle optics (9 atoms, 351 k-points, 148 bands, k·p interpolation between the k-points): 86 s on 4 vCPUs (AMD EPYC)."]}}